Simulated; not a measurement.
{"material": "Si₀.₃₇₅Ge₀.₆₂₅/Si₀.₇₈₁₂₅Ge₀.₂₁₈₇₅ on Si₀.₇₅Ge₀.₂₅(001)", "family": "junctions of silicon, germanium and tin", "design": {"substrate": "Si0.75Ge0.25", "face": "001", "first": "Si0.375Ge0.625", "second": "Si0.78125Ge0.21875"}, "junction": "Si₀.₃₇₅Ge₀.₆₂₅/Si₀.₇₈₁₂₅Ge₀.₂₁₈₇₅ on Si₀.₇₅Ge₀.₂₅(001)", "substrate": "Si0.75Ge0.25", "face": "001", "method": "VASP. Each layer is strained to the substrate's lattice and relaxed in r²SCAN+rVV10. Its band edges are HSE06's, plus the shift that spin–orbit coupling gives the valence edge in r²SCAN. A superlattice of the two, relaxed in r²SCAN, lines them up. An alloy's conduction edge is the centre of its lowest unfolded valley. Its valence edge comes from the centre of its cell's three top levels, split again by the standard three-band formula, with its parents' calculated splitting under this strain and the cell's own strength of spin–orbit coupling.", "check_against_measurements": {"summary": "Against 19 measured junctions on (001), the barrier for holes missed by 0.10 eV on average, which passed narrowly. Most were measured by only one laboratory each, 17 have pure silicon as one side, and only three differ in tin, by up to 10%. The four barriers for electrons all join silicon to alloys with at most 35% germanium, so those in germanium-rich or tin alloys are unchecked, as are junctions of germanium with its tin alloys, the (110) face and the gaps.", "properties": {"barrier for holes": {"bar": "met", "least_change_taken_as_resolved": "0.2 eV"}, "barrier for electrons": {"bar": "missed, with only four measured junctions against the six needed, though those were 0.05 eV off on average", "least_change_taken_as_resolved": "0.2 eV"}}}, "limits": "The atoms are at rest and the interfaces abrupt. Each layer is taken as coherent and uniform, whether or not it could be grown so. This method's gaps are mostly too small, by up to about 0.3 eV in cubic III–V compounds, 0.5 in cubic II–VI ones and 0.9 in ZnO, so it can close a narrow gap that is really open. Against the centre of the top levels in cells of 256 atoms, in r²SCAN without spin–orbit coupling, an alloy's valence edge was mostly within 0.04 eV, but up to 0.12 too low in alloys of very unlike anions, whose highest, partly localised level lay up to 0.18 above it. The small cell also mixes the valleys, so the conduction edge can lie 0.3 eV above the cell's lowest level, and is then uncertain by about 0.1.", "definition": "A barrier is the step in energy that a carrier meets in passing from the first layer into the second, as the mean of the superlattice's two interfaces. For electrons it is the second layer's conduction edge less the first's, and for holes the first layer's valence edge less the second's.", "barriers_eV": {"HSE06": {"electrons": -0.205, "holes": 0.376}, "HSE06 with spin–orbit coupling": {"electrons": -0.205, "holes": 0.415}}, "alignment_as_calculated": "of type II, with electrons in the second layer and holes in the first, whose edges lie 0.61 eV apart", "first_layer": {"material": "Si0.375Ge0.625", "cell": "one special quasirandom structure of 32 atoms", "unstrained_a_by_Vegards_law_A": 5.568, "mean_strain_in_plane_percent": -1.47, "strain_along_growth_axis_percent": 0.82, "mean_tensile_stress_in_plane_GPa": -2.2, "mean_bond_lengths_A": {"Ge–Ge": 2.424, "Si–Ge": 2.383, "Si–Si": 2.351}, "band_gap_eV": {"HSE06": 0.883, "HSE06 with spin–orbit coupling": 0.814}, "HSE06_valleys_above_conduction_edge_eV": {"Δ": [0.0, 0.0, 0.18], "X": [0.13, 0.12, 0.27], "L": [0.41, 0.38, 0.41, 0.42], "Γ": [1.35]}, "splitting_of_top_two_valence_bands_from_its_parents_under_this_strain_eV": 0.09, "small_cells_own_highest_level_above_the_valence_edge_eV": -0.001, "structure_before_relaxing": {"cell_A": [[7.758, 0.0, 0.0], [0.0, 7.758, 0.0], [0.0, 0.0, 11.292]], "symbols": ["Si", "Ge", "Ge", "Ge", "Ge", "Ge", "Si", "Ge", "Si", "Ge", "Si", "Ge", "Ge", "Ge", "Ge", "Ge", "Si", "Si", "Si", "Ge", "Ge", "Ge", "Ge", "Si", "Si", "Ge", "Ge", "Si", "Ge", "Si", "Ge", "Si"], "positions_A": [[0.0, 0.0, 0.706], [1.94, 0.0, 2.117], [1.94, 1.94, 3.529], [0.0, 1.94, 4.94], [0.0, 0.0, 6.352], [1.94, 0.0, 7.764], [1.94, 1.94, 9.175], [0.0, 1.94, 10.587], [0.0, 3.879, 0.706], [1.94, 3.879, 2.117], [1.94, 5.819, 3.529], [0.0, 5.819, 4.94], [0.0, 3.879, 6.352], [1.94, 3.879, 7.764], [1.94, 5.819, 9.175], [0.0, 5.819, 10.587], [3.879, 0.0, 0.706], [5.819, 0.0, 2.117], [5.819, 1.94, 3.529], [3.879, 1.94, 4.94], [3.879, 0.0, 6.352], [5.819, 0.0, 7.764], [5.819, 1.94, 9.175], [3.879, 1.94, 10.587], [3.879, 3.879, 0.706], [5.819, 3.879, 2.117], [5.819, 5.819, 3.529], [3.879, 5.819, 4.94], [3.879, 3.879, 6.352], [5.819, 3.879, 7.764], [5.819, 5.819, 9.175], [3.879, 5.819, 10.587]]}, "structure_after_relaxing": {"cell_A": [[7.758, 0.0, 0.0], [0.0, 7.758, 0.0], [0.0, 0.0, 11.227]], "symbols": ["Si", "Ge", "Ge", "Ge", "Ge", "Ge", "Si", "Ge", "Si", "Ge", "Si", "Ge", "Ge", "Ge", "Ge", "Ge", "Si", "Si", "Si", "Ge", "Ge", "Ge", "Ge", "Si", "Si", "Ge", "Ge", "Si", "Ge", "Si", "Ge", "Si"], "positions_A": [[-0.025, 0.002, 0.729], [1.95, -0.031, 2.078], [1.943, 1.944, 3.484], [-0.035, 1.941, 4.878], [0.005, 0.003, 6.32], [1.952, 0.028, 7.754], [1.969, 1.937, 9.169], [0.022, 1.939, 10.553], [0.003, 3.879, 0.713], [1.951, 3.911, 2.075], [1.968, 5.814, 3.505], [0.023, 5.816, 4.884], [-0.026, 3.876, 6.339], [1.951, 3.853, 7.754], [1.966, 5.823, 9.174], [-0.012, 5.82, 10.576], [3.904, 0.004, 0.683], [5.808, 0.023, 2.073], [5.814, 1.915, 3.456], [3.913, 1.941, 4.877], [3.874, -0.024, 6.285], [5.807, -0.008, 7.73], [5.788, 1.966, 9.139], [3.859, 1.94, 10.552], [3.877, 3.876, 0.666], [5.808, 3.853, 2.071], [5.79, 5.843, 3.479], [3.858, 5.816, 4.883], [3.905, 3.902, 6.305], [5.807, 3.886, 7.73], [5.792, 5.792, 9.145], [3.891, 5.82, 10.574]]}}, "second_layer": {"material": "Si0.78125Ge0.21875", "cell": "one special quasirandom structure of 32 atoms", "unstrained_a_by_Vegards_law_A": 5.48, "mean_strain_in_plane_percent": 0.11, "strain_along_growth_axis_percent": -0.28, "mean_tensile_stress_in_plane_GPa": 0.4, "mean_bond_lengths_A": {"Ge–Ge": 2.433, "Si–Ge": 2.391, "Si–Si": 2.358}, "band_gap_eV": {"HSE06": 1.054, "HSE06 with spin–orbit coupling": 1.023}, "HSE06_valleys_above_conduction_edge_eV": {"Δ": [0.04, 0.05, 0.0], "X": [0.14, 0.15, 0.09], "L": [0.82, 0.82, 0.82, 0.83], "Γ": [2.09]}, "splitting_of_top_two_valence_bands_from_its_parents_under_this_strain_eV": 0.01, "small_cells_own_highest_level_above_the_valence_edge_eV": 0.001, "structure_before_relaxing": {"cell_A": [[7.758, 0.0, 0.0], [0.0, 7.758, 0.0], [0.0, 0.0, 10.949]], "symbols": ["Si", "Si", "Si", "Si", "Si", "Si", "Si", "Si", "Si", "Si", "Ge", "Si", "Si", "Si", "Ge", "Si", "Si", "Si", "Si", "Si", "Si", "Si", "Si", "Ge", "Ge", "Si", "Si", "Si", "Ge", "Ge", "Ge", "Si"], "positions_A": [[0.0, 0.0, 0.684], [1.94, 0.0, 2.053], [1.94, 1.94, 3.421], [0.0, 1.94, 4.79], [0.0, 0.0, 6.159], [1.94, 0.0, 7.527], [1.94, 1.94, 8.896], [0.0, 1.94, 10.264], [0.0, 3.879, 0.684], [1.94, 3.879, 2.053], [1.94, 5.819, 3.421], [0.0, 5.819, 4.79], [0.0, 3.879, 6.159], [1.94, 3.879, 7.527], [1.94, 5.819, 8.896], [0.0, 5.819, 10.264], [3.879, 0.0, 0.684], [5.819, 0.0, 2.053], [5.819, 1.94, 3.421], [3.879, 1.94, 4.79], [3.879, 0.0, 6.159], [5.819, 0.0, 7.527], [5.819, 1.94, 8.896], [3.879, 1.94, 10.264], [3.879, 3.879, 0.684], [5.819, 3.879, 2.053], [5.819, 5.819, 3.421], [3.879, 5.819, 4.79], [3.879, 3.879, 6.159], [5.819, 3.879, 7.527], [5.819, 5.819, 8.896], [3.879, 5.819, 10.264]]}, "structure_after_relaxing": {"cell_A": [[7.758, 0.0, 0.0], [0.0, 7.758, 0.0], [0.0, 0.0, 10.929]], "symbols": ["Si", "Si", "Si", "Si", "Si", "Si", "Si", "Si", "Si", "Si", "Ge", "Si", "Si", "Si", "Ge", "Si", "Si", "Si", "Si", "Si", "Si", "Si", "Si", "Ge", "Ge", "Si", "Si", "Si", "Ge", "Ge", "Ge", "Si"], "positions_A": [[0.001, 0.009, 0.693], [1.932, 0.023, 2.035], [1.933, 1.929, 3.409], [0.003, 1.932, 4.771], [-0.003, 0.007, 6.137], [1.932, 0.02, 7.483], [1.907, 1.932, 8.857], [-0.0, 1.931, 10.25], [-0.004, 3.869, 0.689], [1.913, 3.855, 2.059], [1.93, 5.829, 3.416], [-0.02, 5.827, 4.801], [0.021, 3.874, 6.118], [1.912, 3.859, 7.508], [1.932, 5.826, 8.881], [0.004, 5.826, 10.297], [3.878, -0.013, 0.712], [5.826, -0.0, 2.055], [5.826, 1.932, 3.415], [3.877, 1.913, 4.746], [3.882, 0.012, 6.141], [5.827, 0.025, 7.489], [5.85, 1.909, 8.879], [3.878, 1.909, 10.222], [3.883, 3.892, 0.709], [5.846, 3.878, 2.08], [5.83, 5.825, 3.422], [3.9, 5.846, 4.777], [3.858, 3.87, 6.122], [5.848, 3.856, 7.516], [5.825, 5.854, 8.905], [3.874, 5.845, 10.273]]}}, "superlattice_before_relaxing": {"cell_A": [[7.758, 0.0, 0.0], [0.0, 7.758, 0.0], [0.0, 0.0, 33.235]], "symbols": ["Si", "Ge", "Ge", "Ge", "Ge", "Ge", "Si", "Ge", "Si", "Ge", "Si", "Ge", "Ge", "Ge", "Ge", "Ge", "Si", "Si", "Si", "Ge", "Ge", "Ge", "Ge", "Si", "Si", "Ge", "Ge", "Si", "Ge", "Si", "Ge", "Si", "Si", "Ge", "Ge", "Ge", "Si", "Ge", "Si", "Ge", "Si", "Si", "Si", "Ge", "Si", "Ge", "Ge", "Si", "Si", "Si", "Si", "Si", "Si", "Si", "Si", "Si", "Si", "Si", "Ge", "Si", "Si", "Si", "Ge", "Si", "Si", "Si", "Si", "Si", "Si", "Si", "Si", "Ge", "Ge", "Si", "Si", "Si", "Ge", "Ge", "Ge", "Si", "Si", "Si", "Si", "Si", "Si", "Si", "Ge", "Si", "Si", "Si", "Si", "Si", "Ge", "Si", "Si", "Si"], "positions_A": [[7.734, 0.002, 0.729], [1.95, 7.728, 2.078], [1.943, 1.944, 3.484], [7.723, 1.941, 4.878], [0.005, 0.003, 6.32], [1.952, 0.028, 7.754], [1.969, 1.937, 9.169], [0.022, 1.939, 10.553], [0.003, 3.879, 0.713], [1.951, 3.911, 2.075], [1.968, 5.814, 3.505], [0.023, 5.816, 4.884], [7.733, 3.876, 6.339], [1.951, 3.853, 7.754], [1.966, 5.823, 9.174], [7.746, 5.82, 10.576], [3.904, 0.004, 0.683], [5.808, 0.023, 2.073], [5.814, 1.915, 3.456], [3.913, 1.941, 4.877], [3.874, 7.735, 6.285], [5.807, 7.751, 7.73], [5.788, 1.966, 9.139], [3.859, 1.94, 10.552], [3.877, 3.876, 0.666], [5.808, 3.853, 2.071], [5.79, 5.843, 3.479], [3.858, 5.816, 4.883], [3.905, 3.902, 6.305], [5.807, 3.886, 7.73], [5.792, 5.792, 9.145], [3.891, 5.82, 10.574], [7.734, 0.002, 11.956], [1.95, 7.728, 13.305], [1.943, 1.944, 14.711], [7.723, 1.941, 16.105], [0.003, 3.879, 11.94], [1.951, 3.911, 13.303], [1.968, 5.814, 14.732], [0.023, 5.816, 16.111], [3.904, 0.004, 11.91], [5.808, 0.023, 13.3], [5.814, 1.915, 14.684], [3.913, 1.941, 16.104], [3.877, 3.876, 11.893], [5.808, 3.853, 13.298], [5.79, 5.843, 14.706], [3.858, 5.816, 16.11], [0.001, 0.009, 17.534], [1.932, 0.023, 18.875], [1.933, 1.929, 20.25], [0.003, 1.932, 21.612], [7.756, 0.007, 22.978], [1.932, 0.02, 24.324], [1.907, 1.932, 25.698], [7.758, 1.931, 27.091], [7.755, 3.869, 17.53], [1.913, 3.855, 18.9], [1.93, 5.829, 20.256], [7.739, 5.827, 21.642], [0.021, 3.874, 22.959], [1.912, 3.859, 24.349], [1.932, 5.826, 25.722], [0.004, 5.826, 27.138], [3.878, 7.745, 17.553], [5.826, 7.758, 18.896], [5.826, 1.932, 20.256], [3.877, 1.913, 21.586], [3.882, 0.012, 22.982], [5.827, 0.025, 24.33], [5.85, 1.909, 25.72], [3.878, 1.909, 27.062], [3.883, 3.892, 17.549], [5.846, 3.878, 18.921], [5.83, 5.825, 20.263], [3.9, 5.846, 21.618], [3.858, 3.87, 22.963], [5.848, 3.856, 24.357], [5.825, 5.854, 25.745], [3.874, 5.845, 27.113], [0.001, 0.009, 28.463], [1.932, 0.023, 29.805], [1.933, 1.929, 31.179], [0.003, 1.932, 32.541], [7.755, 3.869, 28.459], [1.913, 3.855, 29.829], [1.93, 5.829, 31.186], [7.739, 5.827, 32.571], [3.878, 7.745, 28.483], [5.826, 7.758, 29.825], [5.826, 1.932, 31.185], [3.877, 1.913, 32.516], [3.883, 3.892, 28.479], [5.846, 3.878, 29.85], [5.83, 5.825, 31.192], [3.9, 5.846, 32.547]]}, "superlattice_after_relaxing": {"cell_A": [[7.758, 0.0, 0.0], [0.0, 7.758, 0.0], [0.0, 0.0, 33.235]], "symbols": ["Si", "Ge", "Ge", "Ge", "Ge", "Ge", "Si", "Ge", "Si", "Ge", "Si", "Ge", "Ge", "Ge", "Ge", "Ge", "Si", "Si", "Si", "Ge", "Ge", "Ge", "Ge", "Si", "Si", "Ge", "Ge", "Si", "Ge", "Si", "Ge", "Si", "Si", "Ge", "Ge", "Ge", "Si", "Ge", "Si", "Ge", "Si", "Si", "Si", "Ge", "Si", "Ge", "Ge", "Si", "Si", "Si", "Si", "Si", "Si", "Si", "Si", "Si", "Si", "Si", "Ge", "Si", "Si", "Si", "Ge", "Si", "Si", "Si", "Si", "Si", "Si", "Si", "Si", "Ge", "Ge", "Si", "Si", "Si", "Ge", "Ge", "Ge", "Si", "Si", "Si", "Si", "Si", "Si", "Si", "Ge", "Si", "Si", "Si", "Si", "Si", "Ge", "Si", "Si", "Si"], "positions_A": [[7.73, -0.002, 0.694], [1.947, 7.725, 2.055], [1.939, 1.948, 3.458], [7.725, 1.941, 4.867], [0.006, 0.003, 6.315], [1.953, 0.028, 7.752], [1.97, 1.938, 9.171], [0.022, 1.943, 10.558], [-0.007, 3.882, 0.657], [1.944, 3.913, 2.036], [1.965, 5.81, 3.483], [0.026, 5.815, 4.875], [7.733, 3.875, 6.334], [1.953, 3.852, 7.751], [1.967, 5.822, 9.177], [7.746, 5.817, 10.583], [3.909, 0.002, 0.672], [5.813, 0.022, 2.059], [5.818, 1.916, 3.441], [3.911, 1.942, 4.858], [3.872, 7.735, 6.273], [5.805, 7.75, 7.725], [5.786, 1.968, 9.14], [3.858, 1.941, 10.56], [3.888, 3.878, 0.646], [5.816, 3.854, 2.053], [5.793, 5.843, 3.467], [3.856, 5.815, 4.866], [3.903, 3.902, 6.293], [5.804, 3.887, 7.725], [5.79, 5.79, 9.147], [3.891, 5.819, 10.582], [7.733, 0.002, 11.959], [1.946, 7.729, 13.312], [1.941, 1.934, 14.736], [7.717, 1.937, 16.14], [0.005, 3.879, 11.958], [1.953, 3.911, 13.332], [1.966, 5.827, 14.754], [0.018, 5.821, 16.142], [3.904, 0.005, 11.919], [5.812, 0.025, 13.309], [5.816, 1.912, 14.7], [3.918, 1.907, 16.13], [3.874, 3.876, 11.908], [5.806, 3.853, 13.316], [5.791, 5.849, 14.72], [3.862, 5.849, 16.131], [-0.009, 0.0, 17.536], [1.936, 0.023, 18.855], [1.937, 1.928, 20.236], [0.003, 1.932, 21.598], [7.757, 0.009, 22.973], [1.931, 0.022, 24.323], [1.906, 1.931, 25.699], [7.761, 1.929, 27.096], [7.746, 3.878, 17.541], [1.919, 3.855, 18.884], [1.933, 5.83, 20.244], [7.743, 5.827, 21.638], [0.023, 3.871, 22.953], [1.91, 3.857, 24.349], [1.931, 5.827, 25.723], [0.006, 5.828, 27.146], [3.887, 7.734, 17.53], [5.822, 7.745, 18.893], [5.822, 1.932, 20.242], [3.877, 1.911, 21.58], [3.882, 0.013, 22.982], [5.828, 0.026, 24.328], [5.852, 1.907, 25.723], [3.876, 1.909, 27.065], [3.89, 3.904, 17.524], [5.839, 3.891, 18.921], [5.826, 5.826, 20.273], [3.896, 5.847, 21.62], [3.856, 3.867, 22.961], [5.85, 3.855, 24.356], [5.827, 5.855, 25.749], [3.873, 5.846, 27.119], [0.004, 0.011, 28.476], [1.936, 0.024, 29.824], [1.934, 1.931, 31.202], [-0.0, 1.929, 32.563], [7.758, 3.866, 28.463], [1.91, 3.853, 29.843], [1.93, 5.826, 31.206], [7.722, 5.829, 32.575], [3.876, 7.747, 28.489], [5.824, 7.763, 29.83], [5.826, 1.934, 31.198], [3.88, 1.936, 32.544], [3.88, 3.89, 28.487], [5.85, 3.873, 29.851], [5.829, 5.823, 31.181], [3.916, 5.823, 32.556]]}, "run_times": ["r²SCAN+rVV10 relaxation of a strained layer in VASP, 2 runs (32 atoms): 871 to 1,881 s each on 16 vCPUs (AMD EPYC, Intel Xeon).", "r²SCAN and HSE06 levels of a strained layer in VASP, 2 runs (32 atoms): 1,171 to 1,753 s each on 16 vCPUs (AMD EPYC).", "r²SCAN levels of a strained layer, without and with spin–orbit coupling, in VASP, 2 runs (32 atoms): 585 to 720 s each on 16 vCPUs (AMD EPYC).", "r²SCAN relaxation of the superlattice in VASP (96 atoms): 699 s on 60 vCPUs (AMD EPYC)."]}